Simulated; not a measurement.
{"formula": "K2MgNp2Se6", "space_group": "C2/m", "property": "magnetic ground state among collinear orders", "method": {"name": "r²SCAN+rVV10", "program": "dft", "known_error": "On compounds of Ce, Yb and the actinides in our tests, it told rightly whether a magnet has a net moment or is an antiferromagnet in 29 of 41, and gave moments to 30 of 43 that have no magnetic order."}, "notes": ["The moments are spins alone, and a site's is that within a sphere whose radius is about 0.4 of its atom's shortest bond.", "The values with spin–orbit coupling rest on a further run, with no atom moved and the spins started along c. All the others leave it out. A small change in an actinide's spin doesn't show that the coupling matters little.", "A partly filled 5f shell has several states in r²SCAN, and a calculation can end in one that is up to 0.1 eV per atom above the lowest, with another gap and another ranking of the magnetic orders.", "The moments on neptunium are the spins alone, without the orbital moment, which opposes the spin and is usually as large or larger. The real moments on neptunium, and their order, may be quite different, or they may vanish.", "The fillings of the 5f orbitals in these states weren't compared, so some of the difference between them may not be a coupling of the spins.", "r²SCAN puts the filled 5f levels of neptunium too high and the empty ones too low, so the real gap may be much wider than r²SCAN's.", "With spin–orbit coupling a gap in r²SCAN+rVV10 is usually too narrow, so it needn't be nearer the real one than the gap without."], "caution": "Some of these results are doubtful; see the notes after them.", "structure": {"cell": {"a": 7.094, "b": 12.276, "c": 8.028, "beta": 106.93}, "sites": [["K", "4g", 0, 0.1655, 0], ["Mg", "2c", 0, 0, 0.5], ["Np", "4h", 0, 0.3337, 0.5], ["Se", "4i", 0.2622, 0, 0.3005], ["Se", "8j", 0.2324, 0.166, 0.7013]], "relaxed_in": "r²SCAN+rVV10", "starting_structure": "a calculated one from the Alexandria database"}, "values": {"magnetic_order": "antiferromagnetic", "kind_of_order_is_decided_in_this_method": true, "net_moment_μB_per_formula_unit": 0.0, "site_moments_μB": {"Np": [3.05, -3.05]}, "with_spin_orbit": {"sizes_of_spin_moments_μB": {"Np": 2.87}}, "without_it_on_the_same_k_points": {"sizes_of_spin_moments_μB": {"Np": 3.05}}, "list_of_orders": [{"order": "spins opposed in 2/3 of the Np–Np pairs at 4.08 Å and none at 8.06 Å", "energy_meV_per_magnetic_atom": -147}, {"order": "spins opposed in 2/3 of the Np–Np pairs at 4.08 Å and all at 8.06 Å", "energy_meV_per_magnetic_atom": -147}, {"order": "spins opposed in all of the Np–Np pairs at 4.08 Å and all at 8.06 Å", "energy_meV_per_magnetic_atom": -145}, {"order": "the ground state's order (spins opposed in all of the Np–Np pairs at 4.08 Å and none at 8.06 Å)", "energy_meV_per_magnetic_atom": -145}, {"order": "parallel spins", "energy_meV_per_magnetic_atom": 0}]}, "ground_state": {"method": "r²SCAN+rVV10", "program": "dft", "energy_above_hull_meV_per_atom": 30}, "notes_on_the_results": {"notes": ["By their coarse meshes of k-points, the list's energies can be several meV off.", "Spins are opposed in all of the Np–Np pairs at 4.09 Å. The spins form alternating (010) layers, 2.0 to 4.1 Å apart.", "This is the lowest state found from 12 collinear starts. The list's distances and energies, per Np, are from rougher runs with fewer k-points, on the structure relaxed from parallel spins. With the two compared states relaxed and with the full k-points, this state lies 146 meV per Np below parallel spins. The order that is lowest in the list was relaxed too, and ended clearly higher. The list leaves out further states, from −25 up. In the list, the state at 0 is a metal."]}}